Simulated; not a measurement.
{"material": "amorphous GaTaO₄ on GaN", "family": "amorphous insulators on GaN and silicon carbide", "design": {"channel": "GaN", "host": "Ta", "guest": "Ga", "share": 0.5, "nitrogen": 0}, "what": "one periodic stack of amorphous GaTaO₄ and GaN(0001), with two interfaces", "formula": "Ga139Ta19H18N120O85", "method": "Quenched from the melt with the learned potential PET-MAD, and partly relaxed in r²SCAN with the channel's inner planes held. The barriers use this stack's line-up, HSE06 edges for the channel, and dielectric-dependent PBE0 edges for the vibrating glass. The channel is two mirrored halves, whose backs are capped with hydrogen and face each other across a gap.", "check_against_measurements": {"summary": "Barriers for holes were compared with 18 photoemission values from three groups, mostly of simple oxides on GaN. A change of insulator within one group's values was 0.63 eV off, against 1.03 eV for predicting no change, but among the metal oxides alone it was hardly better than predicting no change. Barriers for electrons failed the same check (1.6 eV off, no better than no change), and oxynitrides, the interface's own dipole and the other properties are unchecked.", "properties": {"barrier for holes": {"bar": "missed, with an error in a change of 0.63 eV, where 0.5 was allowed and predicting no change gives 1.03", "least_change_taken_as_resolved": "0.65 eV"}}, "failed": {"barrier for electrons": "an error in a change of 1.63 eV, against a bar of 0.50 and 1.60 for predicting no change"}}, "known_limit": "Against 12 measured cases on GaN and SiC, ten of this method's conduction edges were within about 0.8 eV, as often high as low. MgO's was about 3 eV too low, and that of an oxide of Al and Ti 1.5 eV too high. So a change in the barrier for electrons between insulators was no better than predicting none.", "caveats": ["By our own rule, a cell is partly crystallised if its cations' strongest Bragg peak is over half a perfect crystal's. Glassy ones have 0.15 to 0.4 of it, and some lie between.", "The hybrid's gaps of these glasses can miss those of real films by about 2 eV either way. Silica's is 9.9 eV against a measured 8.9 (Afanas'ev and Stesmans, 2000), and MgO's barriers on GaN are 2.3 eV for holes and 0.1 for electrons, against a measured 1.2 and 2.8 (Supardan and colleagues, 2019)."], "against_photoemission": "This very pair wasn't compared. In the check's Ga₂O₃ on GaN, the insulator's conduction edge over the channel's valence edge is 0.38 eV below one group's measured value, and the barrier for holes is within 0.1 eV of one group's measured value. In the check's Ta₂O₅ on GaN, the insulator's conduction edge over the channel's valence edge is 0.78 eV above one group's measured value, and the barrier for holes is 0.44 eV above one group's measured value. This design may miss by another amount.", "quench_ps": 13.8, "partly_crystallised": false, "strongest_bragg_peak_of_the_cations": 0.224, "barriers_ev": {"electrons": 1.947, "holes": 0.999}, "r2scan_gap_at_one_k_point_ev": 2.237, "largest_force_left_ev_angstrom": 0.077, "structure_from_learned_potential": {"lattice_angstrom": [[9.567, 5.524, 0.0], [-9.567, 5.524, 0.0], [0.0, 0.0, 47.808]], "sites_fractional": [["Ga", 0.0068, 0.5049, 0.586], ["Ga", 0.1665, 0.8401, 0.5864], ["Ga", 0.9862, 0.9927, 0.5869], ["Ga", 0.168, 0.3397, 0.5891], ["Ga", 0.3344, 0.6766, 0.5849], ["Ga", 0.3316, 0.1668, 0.588], ["Ga", 0.5027, 0.4989, 0.585], ["Ga", 0.6641, 0.831, 0.586], ["Ga", 0.5011, 0.0051, 0.5848], ["Ga", 0.6725, 0.3371, 0.5848], ["Ga", 0.8386, 0.6706, 0.5879], ["Ga", 0.8383, 0.1684, 0.588], ["N", 0.1657, 0.6734, 0.5723], ["N", 0.3338, 0.0051, 0.573], ["N", 0.1609, 0.1662, 0.5765], ["N", 0.3354, 0.5047, 0.5743], ["N", 0.5012, 0.8385, 0.5718], ["N", 0.5, 0.3303, 0.5729], ["N", 0.6709, 0.6667, 0.5736], ["N", 0.8264, 0.0001, 0.5724], ["N", 0.6727, 0.1701, 0.5737], ["N", 0.8386, 0.5046, 0.5734], ["N", 0.998, 0.8349, 0.5723], ["N", 0.0032, 0.3359, 0.5738], ["Ga", 0.1661, 0.6678, 0.532], ["Ga", 0.333, 0.0006, 0.5324], ["Ga", 0.1656, 0.1665, 0.5338], ["Ga", 0.3331, 0.5003, 0.5328], ["Ga", 0.5004, 0.834, 0.5318], ["Ga", 0.4997, 0.3322, 0.5323], ["Ga", 0.6682, 0.6672, 0.5326], ["Ga", 0.8323, 0.0001, 0.5323], ["Ga", 0.6683, 0.1669, 0.5326], ["Ga", 0.8346, 0.5015, 0.5325], ["Ga", 0.9993, 0.8332, 0.5323], ["Ga", 0.0004, 0.3333, 0.5329], ["N", 0.0, 0.5, 0.5192], ["N", 0.1667, 0.8333, 0.5192], ["N", 0.0, 0.0, 0.5192], ["N", 0.1667, 0.3333, 0.5192], ["N", 0.3333, 0.6667, 0.5192], ["N", 0.3333, 0.1667, 0.5192], ["N", 0.5, 0.5, 0.5192], ["N", 0.6667, 0.8333, 0.5192], ["N", 0.5, 0.0, 0.5192], ["N", 0.6667, 0.3333, 0.5192], ["N", 0.8333, 0.6667, 0.5192], ["N", 0.8333, 0.1667, 0.5192], ["Ga", 0.0, 0.5, 0.4782], ["Ga", 0.1667, 0.8333, 0.4782], ["Ga", 0.0, 0.0, 0.4782], ["Ga", 0.1667, 0.3333, 0.4782], ["Ga", 0.3333, 0.6667, 0.4782], ["Ga", 0.3333, 0.1667, 0.4782], ["Ga", 0.5, 0.5, 0.4782], ["Ga", 0.6667, 0.8333, 0.4782], ["Ga", 0.5, 0.0, 0.4782], ["Ga", 0.6667, 0.3333, 0.4782], ["Ga", 0.8333, 0.6667, 0.4782], ["Ga", 0.8333, 0.1667, 0.4782], ["N", 0.1667, 0.6667, 0.4648], ["N", 0.3333, 1.0, 0.4648], ["N", 0.1667, 0.1667, 0.4648], ["N", 0.3333, 0.5, 0.4648], ["N", 0.5, 0.8333, 0.4648], ["N", 0.5, 0.3333, 0.4648], ["N", 0.6667, 0.6667, 0.4648], ["N", 0.8333, 1.0, 0.4648], ["N", 0.6667, 0.1667, 0.4648], ["N", 0.8333, 0.5, 0.4648], ["N", 0.0, 0.8333, 0.4648], ["N", 1.0, 0.3333, 0.4648], ["Ga", 0.1667, 0.6667, 0.4239], ["Ga", 0.3333, 1.0, 0.4239], ["Ga", 0.1667, 0.1667, 0.4239], ["Ga", 0.3333, 0.5, 0.4239], ["Ga", 0.5, 0.8333, 0.4239], ["Ga", 0.5, 0.3333, 0.4239], ["Ga", 0.6667, 0.6667, 0.4239], ["Ga", 0.8333, 1.0, 0.4239], ["Ga", 0.6667, 0.1667, 0.4239], ["Ga", 0.8333, 0.5, 0.4239], ["Ga", 0.0, 0.8333, 0.4239], ["Ga", 1.0, 0.3333, 0.4239], ["N", 0.0, 0.5, 0.4105], ["N", 0.1667, 0.8333, 0.4105], ["N", 0.0, 0.0, 0.4105], ["N", 0.1667, 0.3333, 0.4105], ["N", 0.3333, 0.6667, 0.4105], ["N", 0.3333, 0.1667, 0.4105], ["N", 0.5, 0.5, 0.4105], ["N", 0.6667, 0.8333, 0.4105], ["N", 0.5, 0.0, 0.4105], ["N", 0.6667, 0.3333, 0.4105], ["N", 0.8333, 0.6667, 0.4105], ["N", 0.8333, 0.1667, 0.4105], ["Ga", 0.0, 0.5, 0.3696], ["Ga", 0.1667, 0.8333, 0.3696], ["Ga", 0.0, 0.0, 0.3696], ["Ga", 0.1667, 0.3333, 0.3696], ["Ga", 0.3333, 0.6667, 0.3696], ["Ga", 0.3333, 0.1667, 0.3696], ["Ga", 0.5, 0.5, 0.3696], ["Ga", 0.6667, 0.8333, 0.3696], ["Ga", 0.5, 0.0, 0.3696], ["Ga", 0.6667, 0.3333, 0.3696], ["Ga", 0.8333, 0.6667, 0.3696], ["Ga", 0.8333, 0.1667, 0.3696], ["N", 0.1667, 0.6667, 0.3562], ["N", 0.3333, 1.0, 0.3562], ["N", 0.1667, 0.1667, 0.3562], ["N", 0.3333, 0.5, 0.3562], ["N", 0.5, 0.8333, 0.3562], ["N", 0.5, 0.3333, 0.3562], ["N", 0.6667, 0.6667, 0.3562], ["N", 0.8333, 1.0, 0.3562], ["N", 0.6667, 0.1667, 0.3562], ["N", 0.8333, 0.5, 0.3562], ["N", 0.0, 0.8333, 0.3562], ["N", 1.0, 0.3333, 0.3562], ["H", 0.3333, 1.0, 0.3349], ["H", 0.1667, 0.1667, 0.3349], ["H", 0.3333, 0.5, 0.3349], ["H", 0.5, 0.8333, 0.3349], ["H", 0.6667, 0.6667, 0.3349], ["H", 0.6667, 0.1667, 0.3349], ["H", 0.8333, 0.5, 0.3349], ["H", 0.0, 0.8333, 0.3349], ["H", 1.0, 0.3333, 0.3349], ["Ga", 0.9854, 0.4926, 0.0012], ["Ga", 0.1642, 0.8331, 0.0007], ["Ga", 0.998, 0.9998, 0.001], ["Ga", 0.1627, 0.3374, 0.001], ["Ga", 0.3334, 0.6686, 0.001], ["Ga", 0.3265, 0.1633, 0.0009], ["Ga", 0.4998, 0.5085, 0.9994], ["Ga", 0.67, 0.8364, 0.0026], ["Ga", 0.5006, 0.0004, 0.0013], ["Ga", 0.6641, 0.334, 0.0007], ["Ga", 0.8297, 0.6671, 0.9994], ["Ga", 0.8335, 0.1673, 0.998], ["N", 0.1606, 0.662, 0.012], ["N", 0.3306, 0.9983, 0.0144], ["N", 0.1639, 0.1697, 0.0132], ["N", 0.3323, 0.5021, 0.0136], ["N", 0.5001, 0.8335, 0.0144], ["N", 0.4947, 0.3357, 0.0121], ["N", 0.6672, 0.668, 0.0143], ["N", 0.8347, 0.0041, 0.0141], ["N", 0.6696, 0.1707, 0.0133], ["N", 0.8256, 0.5017, 0.0144], ["N", 0.9968, 0.8312, 0.0134], ["N", 0.9948, 0.3318, 0.0145], ["Ga", 0.1658, 0.6658, 0.054], ["Ga", 0.3332, 0.9997, 0.0547], ["Ga", 0.1664, 0.1672, 0.0543], ["Ga", 0.3336, 0.5002, 0.0544], ["Ga", 0.5002, 0.8336, 0.0549], ["Ga", 0.4994, 0.334, 0.0538], ["Ga", 0.6671, 0.6664, 0.0546], ["Ga", 0.8339, 0.0015, 0.0546], ["Ga", 0.6683, 0.1677, 0.0541], ["Ga", 0.8322, 0.5004, 0.0547], ["Ga", 0.9991, 0.8325, 0.0543], ["Ga", 0.9987, 0.3323, 0.0546], ["N", 0.0, 0.5, 0.0677], ["N", 0.1667, 0.8333, 0.0677], ["N", 0.0, 0.0, 0.0677], ["N", 0.1667, 0.3333, 0.0677], ["N", 0.3333, 0.6667, 0.0677], ["N", 0.3333, 0.1667, 0.0677], ["N", 0.5, 0.5, 0.0677], ["N", 0.6667, 0.8333, 0.0677], ["N", 0.5, 0.0, 0.0677], ["N", 0.6667, 0.3333, 0.0677], ["N", 0.8333, 0.6667, 0.0677], ["N", 0.8333, 0.1667, 0.0677], ["Ga", 0.0, 0.5, 0.1086], ["Ga", 0.1667, 0.8333, 0.1086], ["Ga", 0.0, 0.0, 0.1086], ["Ga", 0.1667, 0.3333, 0.1086], ["Ga", 0.3333, 0.6667, 0.1086], ["Ga", 0.3333, 0.1667, 0.1086], ["Ga", 0.5, 0.5, 0.1086], ["Ga", 0.6667, 0.8333, 0.1086], ["Ga", 0.5, 0.0, 0.1086], ["Ga", 0.6667, 0.3333, 0.1086], ["Ga", 0.8333, 0.6667, 0.1086], ["Ga", 0.8333, 0.1667, 0.1086], ["N", 0.1667, 0.6667, 0.122], ["N", 0.3333, 1.0, 0.122], ["N", 0.1667, 0.1667, 0.122], ["N", 0.3333, 0.5, 0.122], ["N", 0.5, 0.8333, 0.122], ["N", 0.5, 0.3333, 0.122], ["N", 0.6667, 0.6667, 0.122], ["N", 0.8333, 1.0, 0.122], ["N", 0.6667, 0.1667, 0.122], ["N", 0.8333, 0.5, 0.122], ["N", 0.0, 0.8333, 0.122], ["N", 1.0, 0.3333, 0.122], ["Ga", 0.1667, 0.6667, 0.163], ["Ga", 0.3333, 1.0, 0.163], ["Ga", 0.1667, 0.1667, 0.163], ["Ga", 0.3333, 0.5, 0.163], ["Ga", 0.5, 0.8333, 0.163], ["Ga", 0.5, 0.3333, 0.163], ["Ga", 0.6667, 0.6667, 0.163], ["Ga", 0.8333, 1.0, 0.163], ["Ga", 0.6667, 0.1667, 0.163], ["Ga", 0.8333, 0.5, 0.163], ["Ga", 0.0, 0.8333, 0.163], ["Ga", 1.0, 0.3333, 0.163], ["N", 0.0, 0.5, 0.1764], ["N", 0.1667, 0.8333, 0.1764], ["N", 0.0, 0.0, 0.1764], ["N", 0.1667, 0.3333, 0.1764], ["N", 0.3333, 0.6667, 0.1764], ["N", 0.3333, 0.1667, 0.1764], ["N", 0.5, 0.5, 0.1764], ["N", 0.6667, 0.8333, 0.1764], ["N", 0.5, 0.0, 0.1764], ["N", 0.6667, 0.3333, 0.1764], ["N", 0.8333, 0.6667, 0.1764], ["N", 0.8333, 0.1667, 0.1764], ["Ga", 0.0, 0.5, 0.2173], ["Ga", 0.1667, 0.8333, 0.2173], ["Ga", 0.0, 0.0, 0.2173], ["Ga", 0.1667, 0.3333, 0.2173], ["Ga", 0.3333, 0.6667, 0.2173], ["Ga", 0.3333, 0.1667, 0.2173], ["Ga", 0.5, 0.5, 0.2173], ["Ga", 0.6667, 0.8333, 0.2173], ["Ga", 0.5, 0.0, 0.2173], ["Ga", 0.6667, 0.3333, 0.2173], ["Ga", 0.8333, 0.6667, 0.2173], ["Ga", 0.8333, 0.1667, 0.2173], ["N", 0.1667, 0.6667, 0.2307], ["N", 0.3333, 1.0, 0.2307], ["N", 0.1667, 0.1667, 0.2307], ["N", 0.3333, 0.5, 0.2307], ["N", 0.5, 0.8333, 0.2307], ["N", 0.5, 0.3333, 0.2307], ["N", 0.6667, 0.6667, 0.2307], ["N", 0.8333, 1.0, 0.2307], ["N", 0.6667, 0.1667, 0.2307], ["N", 0.8333, 0.5, 0.2307], ["N", 0.0, 0.8333, 0.2307], ["N", 1.0, 0.3333, 0.2307], ["H", 0.3333, 1.0, 0.252], ["H", 0.1667, 0.1667, 0.252], ["H", 0.3333, 0.5, 0.252], ["H", 0.5, 0.8333, 0.252], ["H", 0.6667, 0.6667, 0.252], ["H", 0.6667, 0.1667, 0.252], ["H", 0.8333, 0.5, 0.252], ["H", 0.0, 0.8333, 0.252], ["H", 1.0, 0.3333, 0.252], ["O", 0.0379, 0.9081, 0.8472], ["O", 0.6511, 0.8799, 0.9167], ["O", 0.1401, 0.6214, 0.7804], ["O", 0.4887, 0.9984, 0.6232], ["Ta", 0.4301, 0.8943, 0.8342], ["O", 0.2369, 0.1611, 0.7664], ["Ta", 0.8707, 0.1169, 0.7275], ["Ga", 0.2259, 0.2399, 0.6483], ["O", 0.1722, 0.9643, 0.907], ["O", 0.3836, 0.7742, 0.8032], ["O", 0.9893, 0.2918, 0.908], ["O", 0.3051, 0.7068, 0.6219], ["O", 0.5876, 0.4799, 0.9125], ["O", 0.8574, 0.7327, 0.8903], ["Ta", 0.814, 0.5548, 0.869], ["O", 0.4356, 0.6114, 0.9095], ["Ta", 0.8613, 0.0324, 0.6539], ["Ta", 0.4869, 0.4313, 0.6996], ["O", 0.0184, 0.5039, 0.6251], ["O", 0.1908, 0.3715, 0.6286], ["O", 0.1185, 0.5698, 0.9294], ["O", 0.7898, 0.8474, 0.7943], ["O", 0.0515, 0.7749, 0.6759], ["Ga", 0.2324, 0.745, 0.9406], ["Ta", 0.5153, 0.7167, 0.941], ["O", 0.959, 0.0281, 0.9133], ["O", 0.267, 0.2987, 0.918], ["Ta", 0.3579, 0.9986, 0.8913], ["Ga", 0.0256, 0.6075, 0.6913], ["O", 0.4714, 0.0866, 0.7626], ["O", 0.7343, 0.0575, 0.7646], ["O", 0.0765, 0.0652, 0.6546], ["O", 0.3846, 0.5266, 0.7135], ["Ta", 0.9418, 0.9202, 0.8779], ["O", 0.8903, 0.9188, 0.6211], ["O", 0.4728, 0.1589, 0.9124], ["Ta", 0.0514, 0.7048, 0.7635], ["O", 0.7967, 0.9395, 0.8653], ["O", 0.5844, 0.7722, 0.6213], ["Ga", 0.7178, 0.762, 0.7028], ["Ta", 0.0182, 0.3871, 0.9418], ["O", 0.151, 0.3812, 0.9643], ["O", 0.3676, 0.3945, 0.8613], ["O", 0.0225, 0.6302, 0.7285], ["O", 0.1543, 0.8299, 0.9615], ["O", 0.1627, 0.248, 0.814], ["O", 0.1704, 0.5753, 0.6809], ["O", 0.2679, 0.841, 0.8589], ["Ga", 0.6562, 0.1675, 0.7542], ["O", 0.6175, 0.6001, 0.6766], ["O", 0.6914, 0.848, 0.9642], ["O", 0.5515, 0.3312, 0.6777], ["O", 0.6918, 0.3526, 0.6239], ["Ta", 0.6547, 0.4763, 0.7553], ["O", 0.3969, 0.2196, 0.8127], ["Ga", 0.6235, 0.9046, 0.8793], ["O", 0.8459, 0.642, 0.7648], ["Ta", 0.335, 0.6513, 0.7715], ["Ta", 0.2635, 0.228, 0.8427], ["O", 0.9848, 0.618, 0.8543], ["O", 0.4012, 0.6346, 0.6598], ["O", 0.9225, 0.1308, 0.689], ["Ta", 0.314, 0.0599, 0.7809], ["O", 0.5144, 0.0158, 0.964], ["O", 0.3873, 0.8489, 0.6777], ["O", 0.5274, 0.7241, 0.7651], ["Ta", 0.3758, 0.6822, 0.7013], ["O", 0.7568, 0.1932, 0.7217], ["O", 0.8705, 0.6671, 0.6273], ["O", 0.6733, 0.597, 0.7241], ["O", 0.6797, 0.3768, 0.8537], ["O", 0.5153, 0.8002, 0.8499], ["O", 0.7162, 0.3518, 0.7631], ["O", 0.1061, 0.1398, 0.8686], ["O", 0.8439, 0.8554, 0.673], ["O", 0.9961, 0.9843, 0.9626], ["O", 0.1445, 0.8887, 0.6223], ["O", 0.6184, 0.5299, 0.7903], ["Ga", 0.1945, 0.5397, 0.6437], ["O", 0.3189, 0.3334, 0.6788], ["Ga", 0.4777, 0.1409, 0.9492], ["O", 0.5124, 0.5737, 0.9627], ["O", 0.0232, 0.2247, 0.75], ["Ga", 0.835, 0.9955, 0.9432], ["Ga", 0.5294, 0.3262, 0.6407], ["O", 0.265, 0.9324, 0.812], ["Ta", 0.4755, 0.8545, 0.6451], ["O", 0.5263, 0.0068, 0.8743], ["Ga", 0.1684, 0.2754, 0.7753], ["Ga", 0.5516, 0.627, 0.6445], ["Ta", 0.0044, 0.8555, 0.6479], ["Ga", 0.8575, 0.4956, 0.6408], ["O", 0.5239, 0.4807, 0.6232], ["O", 0.6694, 0.9594, 0.6586], ["O", 0.8783, 0.1579, 0.6254], ["Ta", 0.7201, 0.4825, 0.936], ["O", 0.1745, 0.8947, 0.7598], ["O", 0.3538, 0.8622, 0.9158], ["O", 0.833, 0.4823, 0.9072], ["O", 0.31, 0.1267, 0.9625], ["O", 0.5526, 0.0799, 0.8222], ["O", 0.3656, 0.1349, 0.8614], ["O", 0.6222, 0.3242, 0.9609], ["Ga", 0.1448, 0.9846, 0.9442], ["Ga", 0.1104, 0.8, 0.8357], ["O", 0.3624, 0.713, 0.962], ["O", 0.807, 0.9141, 0.7321], ["Ga", 0.4094, 0.4372, 0.8995], ["O", 0.8614, 0.4792, 0.6772], ["O", 0.3079, 0.7132, 0.7358], ["Ta", 0.7948, 0.6898, 0.803], ["O", 0.4885, 0.3506, 0.7354], ["O", 0.7559, 0.6453, 0.8407], ["O", 0.8032, 0.6311, 0.9606], ["O", 0.277, 0.465, 0.7746], ["O", 0.9885, 0.7305, 0.8045], ["Ga", 0.098, 0.2136, 0.9027], ["O", 0.9027, 0.4281, 0.9656], ["Ga", 0.6957, 0.877, 0.7654], ["O", 0.5678, 0.7938, 0.7046], ["O", 0.3509, 0.203, 0.6269], ["O", 0.8671, 0.1633, 0.9596], ["Ga", 0.5332, 0.2206, 0.8381]]}, "structure_after_r2scan": {"lattice_angstrom": [[9.567, 5.524, 0.0], [-9.567, 5.524, 0.0], [0.0, 0.0, 47.808]], "sites_fractional": [["Ga", 0.0086, 0.5028, 0.5863], ["Ga", 0.1687, 0.8381, 0.5863], ["Ga", 0.9884, 0.9906, 0.587], ["Ga", 0.1697, 0.3369, 0.5893], ["Ga", 0.3362, 0.6739, 0.5853], ["Ga", 0.3342, 0.1654, 0.5878], ["Ga", 0.5048, 0.497, 0.5856], ["Ga", 0.6656, 0.8283, 0.586], ["Ga", 0.5026, 0.0018, 0.5853], ["Ga", 0.6744, 0.3352, 0.5851], ["Ga", 0.841, 0.6685, 0.5881], ["Ga", 0.8406, 0.1659, 0.5884], ["N", 0.168, 0.6713, 0.5725], ["N", 0.3363, 0.0034, 0.5731], ["N", 0.1631, 0.1643, 0.5764], ["N", 0.3371, 0.5023, 0.5745], ["N", 0.5027, 0.8357, 0.572], ["N", 0.5024, 0.3293, 0.5729], ["N", 0.6727, 0.6644, 0.5736], ["N", 0.8282, 0.9977, 0.5726], ["N", 0.6742, 0.1678, 0.5741], ["N", 0.8406, 0.5027, 0.5735], ["N", 0.9998, 0.8329, 0.5724], ["N", 0.005, 0.3338, 0.5739], ["Ga", 0.1664, 0.6676, 0.5322], ["Ga", 0.3334, 0.0005, 0.5325], ["Ga", 0.1658, 0.1663, 0.5338], ["Ga", 0.3334, 0.5001, 0.5331], ["Ga", 0.5005, 0.8337, 0.532], ["Ga", 0.5001, 0.3323, 0.5324], ["Ga", 0.6684, 0.6668, 0.5328], ["Ga", 0.8324, 0.9999, 0.5324], ["Ga", 0.6684, 0.1666, 0.5329], ["Ga", 0.8349, 0.5015, 0.5327], ["Ga", 0.9995, 0.8329, 0.5324], ["Ga", 0.0006, 0.333, 0.5331], ["N", 0.0, 0.5, 0.5192], ["N", 0.1667, 0.8333, 0.5192], ["N", 0.0, 0.0, 0.5192], ["N", 0.1667, 0.3333, 0.5192], ["N", 0.3333, 0.6667, 0.5192], ["N", 0.3333, 0.1667, 0.5192], ["N", 0.5, 0.5, 0.5192], ["N", 0.6667, 0.8333, 0.5192], ["N", 0.5, 0.0, 0.5192], ["N", 0.6667, 0.3333, 0.5192], ["N", 0.8333, 0.6667, 0.5192], ["N", 0.8333, 0.1667, 0.5192], ["Ga", 0.0, 0.5, 0.4782], ["Ga", 0.1667, 0.8333, 0.4782], ["Ga", 0.0, 0.0, 0.4782], ["Ga", 0.1667, 0.3333, 0.4782], ["Ga", 0.3333, 0.6667, 0.4782], ["Ga", 0.3333, 0.1667, 0.4782], ["Ga", 0.5, 0.5, 0.4782], ["Ga", 0.6667, 0.8333, 0.4782], ["Ga", 0.5, 0.0, 0.4782], ["Ga", 0.6667, 0.3333, 0.4782], ["Ga", 0.8333, 0.6667, 0.4782], ["Ga", 0.8333, 0.1667, 0.4782], ["N", 0.1667, 0.6667, 0.4648], ["N", 0.3333, 1.0, 0.4648], ["N", 0.1667, 0.1667, 0.4648], ["N", 0.3333, 0.5, 0.4648], ["N", 0.5, 0.8333, 0.4648], ["N", 0.5, 0.3333, 0.4648], ["N", 0.6667, 0.6667, 0.4648], ["N", 0.8333, 1.0, 0.4648], ["N", 0.6667, 0.1667, 0.4648], ["N", 0.8333, 0.5, 0.4648], ["N", 0.0, 0.8333, 0.4648], ["N", 1.0, 0.3333, 0.4648], ["Ga", 0.1667, 0.6667, 0.4239], ["Ga", 0.3333, 1.0, 0.4239], ["Ga", 0.1667, 0.1667, 0.4239], ["Ga", 0.3333, 0.5, 0.4239], ["Ga", 0.5, 0.8333, 0.4239], ["Ga", 0.5, 0.3333, 0.4239], ["Ga", 0.6667, 0.6667, 0.4239], ["Ga", 0.8333, 1.0, 0.4239], ["Ga", 0.6667, 0.1667, 0.4239], ["Ga", 0.8333, 0.5, 0.4239], ["Ga", 0.0, 0.8333, 0.4239], ["Ga", 1.0, 0.3333, 0.4239], ["N", 0.0, 0.5, 0.4105], ["N", 0.1667, 0.8333, 0.4105], ["N", 0.0, 0.0, 0.4105], ["N", 0.1667, 0.3333, 0.4105], ["N", 0.3333, 0.6667, 0.4105], ["N", 0.3333, 0.1667, 0.4105], ["N", 0.5, 0.5, 0.4105], ["N", 0.6667, 0.8333, 0.4105], ["N", 0.5, 0.0, 0.4105], ["N", 0.6667, 0.3333, 0.4105], ["N", 0.8333, 0.6667, 0.4105], ["N", 0.8333, 0.1667, 0.4105], ["Ga", 0.0, 0.5, 0.3696], ["Ga", 0.1667, 0.8333, 0.3696], ["Ga", 0.0, 0.0, 0.3696], ["Ga", 0.1667, 0.3333, 0.3696], ["Ga", 0.3333, 0.6667, 0.3696], ["Ga", 0.3333, 0.1667, 0.3696], ["Ga", 0.5, 0.5, 0.3696], ["Ga", 0.6667, 0.8333, 0.3696], ["Ga", 0.5, 0.0, 0.3696], ["Ga", 0.6667, 0.3333, 0.3696], ["Ga", 0.8333, 0.6667, 0.3696], ["Ga", 0.8333, 0.1667, 0.3696], ["N", 0.1667, 0.6667, 0.3562], ["N", 0.3333, 1.0, 0.3562], ["N", 0.1667, 0.1667, 0.3562], ["N", 0.3333, 0.5, 0.3562], ["N", 0.5, 0.8333, 0.3562], ["N", 0.5, 0.3333, 0.3562], ["N", 0.6667, 0.6667, 0.3562], ["N", 0.8333, 1.0, 0.3562], ["N", 0.6667, 0.1667, 0.3562], ["N", 0.8333, 0.5, 0.3562], ["N", 0.0, 0.8333, 0.3562], ["N", 1.0, 0.3333, 0.3562], ["H", 0.3333, 1.0, 0.3349], ["H", 0.1667, 0.1667, 0.3349], ["H", 0.3333, 0.5, 0.3349], ["H", 0.5, 0.8333, 0.3349], ["H", 0.6667, 0.6667, 0.3349], ["H", 0.6667, 0.1667, 0.3349], ["H", 0.8333, 0.5, 0.3349], ["H", 0.0, 0.8333, 0.3349], ["H", 1.0, 0.3333, 0.3349], ["Ga", 0.9849, 0.4908, 0.9999], ["Ga", 0.165, 0.8321, 0.9996], ["Ga", 0.9968, 0.9961, 0.0018], ["Ga", 0.1633, 0.3371, 0.0005], ["Ga", 0.3345, 0.6676, 0.0006], ["Ga", 0.3247, 0.1618, 1.0], ["Ga", 0.5014, 0.509, 0.9986], ["Ga", 0.6697, 0.8357, 0.0032], ["Ga", 0.5, 0.9988, 0.0012], ["Ga", 0.6626, 0.3311, 0.0007], ["Ga", 0.8318, 0.6665, 0.9992], ["Ga", 0.8352, 0.1651, 0.9974], ["N", 0.1607, 0.6606, 0.0114], ["N", 0.3299, 0.9981, 0.0141], ["N", 0.1632, 0.1688, 0.013], ["N", 0.3333, 0.5012, 0.0133], ["N", 0.4996, 0.8326, 0.0147], ["N", 0.4938, 0.3345, 0.0117], ["N", 0.6688, 0.6671, 0.0141], ["N", 0.8351, 0.0036, 0.0145], ["N", 0.6707, 0.1688, 0.013], ["N", 0.826, 0.499, 0.014], ["N", 0.9988, 0.8287, 0.0138], ["N", 0.9951, 0.3317, 0.0138], ["Ga", 0.1655, 0.6657, 0.0536], ["Ga", 0.3327, 0.9996, 0.0544], ["Ga", 0.1665, 0.1674, 0.0542], ["Ga", 0.3337, 0.5002, 0.0541], ["Ga", 0.4999, 0.8335, 0.0549], ["Ga", 0.4989, 0.3339, 0.0536], ["Ga", 0.6673, 0.6662, 0.0545], ["Ga", 0.8339, 0.0017, 0.0547], ["Ga", 0.6685, 0.1672, 0.0539], ["Ga", 0.8325, 0.5002, 0.0544], ["Ga", 0.9996, 0.8319, 0.0544], ["Ga", 0.9986, 0.3325, 0.0541], ["N", 0.0, 0.5, 0.0677], ["N", 0.1667, 0.8333, 0.0677], ["N", 0.0, 0.0, 0.0677], ["N", 0.1667, 0.3333, 0.0677], ["N", 0.3333, 0.6667, 0.0677], ["N", 0.3333, 0.1667, 0.0677], ["N", 0.5, 0.5, 0.0677], ["N", 0.6667, 0.8333, 0.0677], ["N", 0.5, 0.0, 0.0677], ["N", 0.6667, 0.3333, 0.0677], ["N", 0.8333, 0.6667, 0.0677], ["N", 0.8333, 0.1667, 0.0677], ["Ga", 0.0, 0.5, 0.1086], ["Ga", 0.1667, 0.8333, 0.1086], ["Ga", 0.0, 0.0, 0.1086], ["Ga", 0.1667, 0.3333, 0.1086], ["Ga", 0.3333, 0.6667, 0.1086], ["Ga", 0.3333, 0.1667, 0.1086], ["Ga", 0.5, 0.5, 0.1086], ["Ga", 0.6667, 0.8333, 0.1086], ["Ga", 0.5, 0.0, 0.1086], ["Ga", 0.6667, 0.3333, 0.1086], ["Ga", 0.8333, 0.6667, 0.1086], ["Ga", 0.8333, 0.1667, 0.1086], ["N", 0.1667, 0.6667, 0.122], ["N", 0.3333, 1.0, 0.122], ["N", 0.1667, 0.1667, 0.122], ["N", 0.3333, 0.5, 0.122], ["N", 0.5, 0.8333, 0.122], ["N", 0.5, 0.3333, 0.122], ["N", 0.6667, 0.6667, 0.122], ["N", 0.8333, 1.0, 0.122], ["N", 0.6667, 0.1667, 0.122], ["N", 0.8333, 0.5, 0.122], ["N", 0.0, 0.8333, 0.122], ["N", 1.0, 0.3333, 0.122], ["Ga", 0.1667, 0.6667, 0.163], ["Ga", 0.3333, 1.0, 0.163], ["Ga", 0.1667, 0.1667, 0.163], ["Ga", 0.3333, 0.5, 0.163], ["Ga", 0.5, 0.8333, 0.163], ["Ga", 0.5, 0.3333, 0.163], ["Ga", 0.6667, 0.6667, 0.163], ["Ga", 0.8333, 1.0, 0.163], ["Ga", 0.6667, 0.1667, 0.163], ["Ga", 0.8333, 0.5, 0.163], ["Ga", 0.0, 0.8333, 0.163], ["Ga", 1.0, 0.3333, 0.163], ["N", 0.0, 0.5, 0.1764], ["N", 0.1667, 0.8333, 0.1764], ["N", 0.0, 0.0, 0.1764], ["N", 0.1667, 0.3333, 0.1764], ["N", 0.3333, 0.6667, 0.1764], ["N", 0.3333, 0.1667, 0.1764], ["N", 0.5, 0.5, 0.1764], ["N", 0.6667, 0.8333, 0.1764], ["N", 0.5, 0.0, 0.1764], ["N", 0.6667, 0.3333, 0.1764], ["N", 0.8333, 0.6667, 0.1764], ["N", 0.8333, 0.1667, 0.1764], ["Ga", 0.0, 0.5, 0.2173], ["Ga", 0.1667, 0.8333, 0.2173], ["Ga", 0.0, 0.0, 0.2173], ["Ga", 0.1667, 0.3333, 0.2173], ["Ga", 0.3333, 0.6667, 0.2173], ["Ga", 0.3333, 0.1667, 0.2173], ["Ga", 0.5, 0.5, 0.2173], ["Ga", 0.6667, 0.8333, 0.2173], ["Ga", 0.5, 0.0, 0.2173], ["Ga", 0.6667, 0.3333, 0.2173], ["Ga", 0.8333, 0.6667, 0.2173], ["Ga", 0.8333, 0.1667, 0.2173], ["N", 0.1667, 0.6667, 0.2307], ["N", 0.3333, 1.0, 0.2307], ["N", 0.1667, 0.1667, 0.2307], ["N", 0.3333, 0.5, 0.2307], ["N", 0.5, 0.8333, 0.2307], ["N", 0.5, 0.3333, 0.2307], ["N", 0.6667, 0.6667, 0.2307], ["N", 0.8333, 1.0, 0.2307], ["N", 0.6667, 0.1667, 0.2307], ["N", 0.8333, 0.5, 0.2307], ["N", 0.0, 0.8333, 0.2307], ["N", 1.0, 0.3333, 0.2307], ["H", 0.3333, 1.0, 0.252], ["H", 0.1667, 0.1667, 0.252], ["H", 0.3333, 0.5, 0.252], ["H", 0.5, 0.8333, 0.252], ["H", 0.6667, 0.6667, 0.252], ["H", 0.6667, 0.1667, 0.252], ["H", 0.8333, 0.5, 0.252], ["H", 0.0, 0.8333, 0.252], ["H", 1.0, 0.3333, 0.252], ["O", 0.0861, 0.9058, 0.8483], ["O", 0.6917, 0.8911, 0.9174], ["O", 0.161, 0.6067, 0.7814], ["O", 0.4922, 0.9898, 0.6235], ["Ta", 0.466, 0.8804, 0.8349], ["O", 0.2619, 0.1447, 0.7674], ["Ta", 0.8964, 0.1118, 0.7286], ["Ga", 0.2324, 0.2356, 0.6488], ["O", 0.1892, 0.9478, 0.9058], ["O", 0.4036, 0.7463, 0.8065], ["O", 0.009, 0.2829, 0.9072], ["O", 0.3103, 0.6998, 0.6226], ["O", 0.6206, 0.4788, 0.9129], ["O", 0.9049, 0.7243, 0.8907], ["Ta", 0.8499, 0.5433, 0.869], ["O", 0.4815, 0.631, 0.9074], ["Ta", 0.8684, 0.0282, 0.6542], ["Ta", 0.5008, 0.4263, 0.7003], ["O", 0.0227, 0.5, 0.6252], ["O", 0.1953, 0.3664, 0.6289], ["O", 0.1303, 0.5669, 0.9283], ["O", 0.8135, 0.8394, 0.7951], ["O", 0.0564, 0.767, 0.676], ["Ga", 0.2401, 0.7436, 0.9403], ["Ta", 0.5286, 0.7266, 0.941], ["O", 0.0157, 0.0353, 0.9168], ["O", 0.3012, 0.326, 0.9176], ["Ta", 0.3928, 0.9874, 0.891], ["Ga", 0.0348, 0.6012, 0.6917], ["O", 0.498, 0.0729, 0.7619], ["O", 0.759, 0.0501, 0.7646], ["O", 0.085, 0.0599, 0.6547], ["O", 0.3956, 0.5188, 0.7133], ["Ta", 0.0024, 0.916, 0.8808], ["O", 0.8979, 0.9163, 0.6213], ["O", 0.4878, 0.1494, 0.9125], ["Ta", 0.0741, 0.6931, 0.7645], ["O", 0.8555, 0.9424, 0.8701], ["O", 0.5919, 0.7698, 0.6217], ["Ga", 0.7304, 0.7553, 0.7034], ["Ta", 0.0241, 0.3829, 0.9398], ["O", 0.1522, 0.3776, 0.9635], ["O", 0.415, 0.3945, 0.861], ["O", 0.04, 0.6215, 0.729], ["O", 0.1588, 0.8289, 0.9603], ["O", 0.2023, 0.2435, 0.8149], ["O", 0.1804, 0.5695, 0.6813], ["O", 0.304, 0.829, 0.8592], ["Ga", 0.6846, 0.1653, 0.755], ["O", 0.629, 0.5946, 0.6772], ["O", 0.6921, 0.8542, 0.9652], ["O", 0.5623, 0.3246, 0.678], ["O", 0.6957, 0.3506, 0.624], ["Ta", 0.6718, 0.4708, 0.7562], ["O", 0.4331, 0.2091, 0.8123], ["Ga", 0.678, 0.9076, 0.8792], ["O", 0.8668, 0.6313, 0.7658], ["Ta", 0.3557, 0.6372, 0.7724], ["Ta", 0.3061, 0.2259, 0.8433], ["O", 0.0196, 0.606, 0.8536], ["O", 0.4142, 0.635, 0.6604], ["O", 0.936, 0.1241, 0.6893], ["Ta", 0.343, 0.0463, 0.7812], ["O", 0.5052, 0.0118, 0.964], ["O", 0.3966, 0.8434, 0.6791], ["O", 0.5486, 0.7199, 0.7654], ["Ta", 0.3876, 0.6769, 0.7021], ["O", 0.7951, 0.2028, 0.7238], ["O", 0.8748, 0.6625, 0.6274], ["O", 0.6896, 0.5911, 0.7247], ["O", 0.7174, 0.3648, 0.8531], ["O", 0.573, 0.8065, 0.8496], ["O", 0.729, 0.3436, 0.7649], ["O", 0.1535, 0.1425, 0.8698], ["O", 0.8486, 0.8491, 0.6724], ["O", 0.9877, 0.9647, 0.9642], ["O", 0.1491, 0.8824, 0.6223], ["O", 0.6391, 0.5286, 0.791], ["Ga", 0.1991, 0.5342, 0.644], ["O", 0.3338, 0.3308, 0.6782], ["Ga", 0.4757, 0.1428, 0.9494], ["O", 0.5181, 0.5797, 0.9621], ["O", 0.0523, 0.2106, 0.7507], ["Ga", 0.8524, 0.9951, 0.9428], ["Ga", 0.5328, 0.3222, 0.6413], ["O", 0.2985, 0.9185, 0.812], ["Ta", 0.4836, 0.8497, 0.6462], ["O", 0.5601, 0.9983, 0.8761], ["Ga", 0.1979, 0.2625, 0.7762], ["Ga", 0.5637, 0.6262, 0.6453], ["Ta", 0.0109, 0.8504, 0.6483], ["Ga", 0.8617, 0.491, 0.6414], ["O", 0.5304, 0.4786, 0.6236], ["O", 0.677, 0.9575, 0.6595], ["O", 0.8829, 0.1527, 0.6255], ["Ta", 0.7498, 0.4781, 0.937], ["O", 0.2015, 0.8814, 0.7602], ["O", 0.3785, 0.8481, 0.9165], ["O", 0.8569, 0.4663, 0.9076], ["O", 0.3049, 0.1258, 0.9612], ["O", 0.5847, 0.065, 0.8224], ["O", 0.3996, 0.1224, 0.8609], ["O", 0.626, 0.3216, 0.9611], ["Ga", 0.1404, 0.9813, 0.9421], ["Ga", 0.1452, 0.7878, 0.8352], ["O", 0.3659, 0.7084, 0.962], ["O", 0.8257, 0.9061, 0.732], ["Ga", 0.4502, 0.4532, 0.8987], ["O", 0.8702, 0.4727, 0.6777], ["O", 0.3251, 0.704, 0.7376], ["Ta", 0.8192, 0.6819, 0.8039], ["O", 0.5044, 0.3466, 0.7362], ["O", 0.7881, 0.6344, 0.8419], ["O", 0.8165, 0.6316, 0.9606], ["O", 0.304, 0.4524, 0.7738], ["O", 0.0152, 0.7251, 0.8049], ["Ga", 0.1338, 0.2216, 0.9024], ["O", 0.9059, 0.4304, 0.9631], ["Ga", 0.7199, 0.8689, 0.7661], ["O", 0.5799, 0.7869, 0.7053], ["O", 0.3562, 0.2004, 0.6265], ["O", 0.875, 0.1626, 0.9589], ["Ga", 0.5683, 0.2092, 0.8378]]}, "definitions": "The barrier for holes is the channel's valence edge less the insulator's, and that for electrons is the insulator's conduction edge less the channel's. By our own rule, the glass's valence edge passes over one filled level for every 20 anions, which in oxides usually puts it 0.2 to 0.7 eV under the highest, and with nitrogen can put it further. Its conduction edge passes over up to as many empty levels that are spread over fewer than ten atoms.", "run_times": ["r²SCAN and HSE06 on the channel's crystal (4 atoms): 11 s on 16 vCPUs (Intel Xeon).", "melt, quench and vibrations of the glass with PET-MAD, 6 runs (108 atoms): 844 to 2,031 s each on 4 vCPUs (AMD EPYC, Intel Xeon).", "r²SCAN relaxation of the glass in the DFT code, 6 runs (108 atoms): 240 to 804 s each on 16 vCPUs (Intel Xeon).", "levels of the glass in the DFT code, once with HSE06 and twice with dielectric-dependent PBE0, 6 runs (108 atoms): 446 to 953 s each on 16 vCPUs (Intel Xeon).", "melt and quench of the insulator on the channel with PET-MAD, 10 runs (291 atoms): 740 to 1,385 s each on 16 vCPUs (AMD EPYC, Intel Xeon).", "r²SCAN relaxation of the stack in the DFT code, 10 runs (381 atoms): 376 to 1,028 s each on 16 vCPUs (AMD EPYC, Intel Xeon)."]}